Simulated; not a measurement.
{"formula": "SrGa2Si2O8", "space_group": "C2/c", "property": "band gap under pressure", "method": {"name": "r²SCAN, from cells of slightly less and more volume with the shape and atoms relaxed, at 0 K", "program": "dft", "known_error": "In our tests of r²SCAN on nine mostly stiff crystals without moments, the gap's dE/d ln V was on average 1.0 eV from the measured one and its dE/dP 7 meV per GPa, though a soft crystal's error per GPa can be many times that."}, "notes": ["The remaining notes are on the crystal's structure and ground state.", "A real form can lie above another if it is made at high pressure or temperature. DFT can also misrank two forms, as r²SCAN puts rutile above anatase, and hcp Co above bcc.", "The gap in r²SCAN is typically 20 to 30% too narrow, by our tests."], "caution": "The crystal's structure or ground state is in some doubt; see the notes after the results.", "structure": {"cell": {"a": 13.253, "b": 13.169, "c": 8.504, "beta": 99.93}, "sites": [["Sr", "8f", 0.1842, 0.2463, 0.1993], ["Ga", "8f", 0.0799, 0.3735, 0.5242], ["Ga", "8f", 0.1301, 0.0713, 0.8804], ["Si", "8f", 0.0792, 0.1396, 0.508], ["Si", "8f", 0.1444, 0.4215, 0.9021], ["O", "8f", 0.0439, 0.1339, 0.9973], ["O", "8f", 0.059, 0.3743, 0.9977], ["O", "8f", 0.1076, 0.2503, 0.4405], ["O", "8f", 0.1189, 0.0647, 0.3795], ["O", "8f", 0.1356, 0.4568, 0.392], ["O", "8f", 0.1414, 0.1267, 0.6884], ["O", "8f", 0.1474, 0.3712, 0.729], ["O", "8f", 0.2503, 0.3751, 0.0061]], "relaxed_in": "r²SCAN", "starting_structure": "a measured one from the Crystallography Open Database"}, "values": {"gap_slope_with_pressure_meV_per_GPa": 37.1, "gap_slope_with_log_volume_eV": -3.1, "least_direct_gap_slope_with_log_volume_eV": -3.34, "hydrostatic_bulk_modulus_GPa": 83.7}, "ground_state": {"method": "r²SCAN", "program": "dft", "energy_above_hull_meV_per_atom": 19, "band_gap_eV": 4.67, "magnetic_order": "none"}, "notes_on_the_results": {"notes": ["With 2% less and more volume (steps of 0.02 in ln V), and the shape and atoms relaxed, the pressure changes by +1.72 and −1.63 GPa, which is a bulk modulus of 83.7 GPa. Each 1% of volume changes a by 0.32%, b by 0.31% and c by 0.36%, and the angles too.", "The r²SCAN gap changes by +59 meV when squeezed and by −65 meV when stretched, so dE/d ln V is −3.10 eV and dE/dP is 37.1 meV per GPa.", "The least direct gap changes by +64 meV when squeezed and by −69 meV when stretched, so its dE/d ln V is −3.34 eV and its dE/dP is 39.8 meV per GPa.", "The remaining notes are on the crystal's structure and ground state.", "The crystal lies 19 meV per atom above another structure of this formula, one from the Materials Project in space group P2_1/c."]}, "run_times": {"this_property": ["r²SCAN relaxation in a fixed cell, 7 runs (52 atoms, 60 k-points): from 31 s (3 steps) to 78 s (5 steps) on 16 vCPUs, summing to 6.7 min.", "r²SCAN single point with band energies, 3 runs (52 atoms, 18 k-points, bands at 41 k-points): 26 to 36 s each on 16 vCPUs (AMD EPYC), summing to 93 s.", "Together these used 2.2 vCPU-hours."]}}